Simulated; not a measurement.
{"formula": "Nb3Al3C", "space_group": "Fd-3m", "property": "electric field gradients and quadrupole couplings", "method": {"name": "r²SCAN", "program": "dft", "known_error": "In our tests on 74 crystals, 83 quadrupole couplings of various elements lay typically 10% from the measured ones, and within 25% four times in five, though small ones can be far off."}, "notes": ["The gradients are for atoms at rest. Vzz is the tensor's principal value of largest size. A coupling is the size of eQVzz/h, for the isotope's tabulated quadrupole moment Q (Stone, IAEA, INDC(NDS)-0833, 2021). A site's number counts its element's sites in the structure's order."], "caution": "Some of these results are doubtful; see the notes after them.", "structure": {"origin_choice": 2, "cell": {"a": 11.798}, "sites": [["Nb", "48f", 0.4347, 0.125, 0.125], ["Al", "16c", 0, 0, 0], ["Al", "32e", 0.2124, 0.2124, 0.2124], ["C", "16d", 0.5, 0.5, 0.5]], "relaxed_in": "r²SCAN", "starting_structure": "a calculated one from the Alexandria database"}, "values": {"sites": {"Nb": {"Vzz_1e21_V_per_m2": -13.7, "asymmetry": 0.04, "isotope": "93Nb", "quadrupole_coupling_size_MHz": 106, "highest_NQR_line_MHz": 17.6}, "Al1": {"Vzz_1e21_V_per_m2": 0.8, "asymmetry": 0.0, "Vzz_axis": "along ⟨111⟩", "isotope": "27Al", "quadrupole_coupling_size_MHz": 2.82, "highest_NQR_line_MHz": 0.846}, "Al2": {"Vzz_1e21_V_per_m2": 0.88, "asymmetry": 0.0, "Vzz_axis": "along ⟨111⟩", "isotope": "27Al", "quadrupole_coupling_size_MHz": 3.13, "highest_NQR_line_MHz": 0.94}, "C": {"Vzz_1e21_V_per_m2": -0.25, "asymmetry": 0.0}}}, "ground_state": {"method": "r²SCAN", "program": "dft", "energy_above_hull_meV_per_atom": 36, "magnetic_order": "none"}, "notes_on_the_results": {"notes": ["By Löwdin's projections, Al1's p orbital along the axis of Vzz holds 0.69 electrons, and the two across it 0.79 each on average; Al2's p orbital along the axis of Vzz holds 0.75 electrons, and the two across it 0.79 each on average. These counts move charge from anions to cations, so they compare only between sites with like neighbours, and to about 0.03 electron. In our tests an imbalance of under 0.2 electron followed the gradient poorly.", "At Nb and C, a coarser mesh of k-points may change the gradient by up to a quarter, or by 0.04 × 10²¹ V/m² where it is small."]}, "run_times": {"this_property": ["r²SCAN single point with electric field gradients, 2 runs (28 atoms): 15 s (5×5×5 k-mesh) and 23 s (6×6×6 k-mesh) on 4 vCPUs (AMD EPYC).", "r²SCAN single point (28 atoms, 6×6×6 k-mesh): 33 s on 4 vCPUs (AMD EPYC).", "Together these used 4.7 vCPU-minutes."]}}